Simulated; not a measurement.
{"formula": "Ti6WRh5", "space_group": "Cmmm", "property": "orbital make-up of the electronic states", "method": {"name": "r²SCAN, with Löwdin's projections of the states", "program": "our DFT code", "known_error": "In our tests on 61 crystals, our DFT code and VASP agreed within 0.05 eV on a centre and 1 point on a share nine times in ten, but another choice of orbitals often changes a share by 10 to 60% of itself, and typically moves a centre by 0.1 eV, or by 0.3 for an early metal's d and 0.7 for a metal's p."}, "notes": ["Our DFT code projects the states on free atoms' orbitals, made orthogonal by Löwdin's method, and our own script averages over energy, so counts and shares are approximate.", "A shell's centre is the mean energy of the middle 80% of its filled states, over all its element's atoms, and its marks are the means around their 10% and 90% points. Its count includes its share of the bonds, so a formally empty shell has one too.", "Energies are from the Fermi level, and states are counted down to −12 eV, or −17 for Ti 3d and W 5d. A shell may have gaps between its marks, so its centre is a mean and needn't be a level. Weight in a distant band can pull a mark far out, and the centre too.", "Densities of states are of both spins, and are converged to about 5%, except beside narrow peaks and in dips. Those at the Fermi level are averaged over about 0.1 eV, so beside a steep edge they take in its tail.", "The rest of the states lies in shells that aren't named, such as most elements' outer s, or in no orbital, as between the atoms. Most metals' empty p shells aren't projected on, so their neighbours' counts and shares take in part of that weight.", "These states are calculated without spin–orbit coupling, which would split W 5d."], "structure": {"cell": {"a": 4.346, "b": 13.044, "c": 6.286}, "sites": [["Ti", "4k", 0, 0, 0.2483], ["Ti", "8n", 0, 0.3344, 0.2497], ["W", "2b", 0.5, 0, 0], ["Rh", "2c", 0.5, 0, 0.5], ["Rh", "4i", 0, 0.1698, 0], ["Rh", "4j", 0, 0.1666, 0.5]], "relaxed_in": "r²SCAN", "starting_structure": "a calculated one from the Alexandria database"}, "values": {"filled_shells": {"Ti 3d": {"electrons_per_atom": 2.8, "centre_eV": -2.74, "lower_mark_eV": -4.9, "upper_mark_eV": -0.6}, "W 5d": {"electrons_per_atom": 5.3, "centre_eV": -2.26, "lower_mark_eV": -4.5, "upper_mark_eV": -1.1}, "Rh 4d": {"electrons_per_atom": 8.3, "centre_eV": -3.65, "lower_mark_eV": -5.0, "upper_mark_eV": -2.0}}, "states_at_the_fermi_level_per_eV_per_atom": 0.92, "mean_states_per_eV_per_atom_in_ranges_from_the_fermi_level": {"−1.5 to 0 eV": 0.58, "−0.3 to 0 eV": 0.63, "0 to 0.3 eV": 1.23, "0 to 1.5 eV": 1.57}, "shares_at_the_fermi_level_percent": {"Ti 3d": 53, "Rh 4d": 34, "W 5d": 2, "the rest": 11}, "states_at_the_fermi_level_per_eV_per_atom_of_its_element": {"Ti 3d": 0.98, "W 5d": 0.25, "Rh 4d": 0.75}}, "ground_state": {"method": "r²SCAN", "program": "our DFT code", "energy_above_hull_meV_per_atom": 8, "magnetic_order": "none"}, "notes_on_the_results": {"notes": ["Within 1.5 eV of the Fermi level the density of states, per eV and atom and averaged over about 0.1 eV, is highest (1.94) at +0.80 eV. Within 1.5 eV of the Fermi level it is lowest (0.27) at −0.55 eV."]}, "run_times": {"this_property": ["Our DFT code, r²SCAN single point with density of states (12 atoms, 486 k-points, 2,816-point k-mesh for the density of states): 53 s on 16 vCPUs (AMD EPYC)."]}}